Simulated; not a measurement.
{"formula": "Ca3UO6", "space_group": "R-3", "property": "elastic stiffness", "method": {"name": "r²SCAN, from the stresses under strains of about 1% with the atoms relaxed, at 0 K", "program": "dft", "known_error": "In our tests of r²SCAN on semiconductors and insulators without moments, the bulk modulus was typically 6% from the measured one (167 crystals), and the shear modulus 4%, mostly too high (57)."}, "notes": ["The constants are the independent ones, in Voigt's notation, with x along a and y in the plane of a and b.", "The first three moduli are a polycrystal's, as Hill's means of Reuss's and Voigt's bounds, and they give the sound speeds and the Debye temperature. The hydrostatic bulk modulus is a single crystal's, in the limit of zero pressure. The minimum conductivity is Cahill's estimate of what vibrations alone would carry in the same solid fully disordered, at high temperature, and isn't the crystal's.", "An elastically stable crystal can still have unstable vibrations.", "The values leave out spin–orbit coupling.", "The remaining notes are on the crystal's structure and ground state.", "Where empty 5f levels set the gap, that in r²SCAN can be far narrower than a hybrid functional's, and we haven't tested it against measurement.", "With spin–orbit coupling a gap in r²SCAN is usually too narrow, so it needn't be nearer the real one than the gap without."], "structure": {"cell": {"a": 9.623, "c": 11.394}, "sites": [["Ca", "18f", 0.0385, 0.2673, 0.2109], ["U", "3a", 0, 0, 0], ["U", "3b", 0, 0, 0.5], ["O", "18f", 0.0261, 0.181, 0.8862], ["O", "18f", 0.0296, 0.1994, 0.4057]], "relaxed_in": "r²SCAN", "starting_structure": "a calculated one from the Materials Project"}, "values": {"bulk_modulus_GPa": 103, "shear_modulus_GPa": 43.1, "young_modulus_GPa": 114, "poisson_ratio": 0.32, "elastically_stable": true, "elastic_constants_GPa": {"C11": 170, "C12": 65.2, "C13": 78.8, "C33": 143, "C44": 40.9, "C14": 0.1, "C15": 7.9}, "density_g_per_cm3": 4.95, "hydrostatic_bulk_modulus_GPa": 103, "bulk_modulus_bounds_GPa": [103, 103], "shear_modulus_bounds_GPa": [42.1, 44.2], "universal_anisotropy_index": 0.25, "bulk_over_shear_modulus": 2.39, "young_moduli_along_x_y_z_GPa": [121, 121, 90.2], "linear_compressibilities_along_x_y_z_per_TPa": [3.03, 3.03, 3.66], "longitudinal_sound_speed_km_per_s": 5.69, "transverse_sound_speed_km_per_s": 2.95, "mean_sound_speed_km_per_s": 3.3, "debye_temperature_K": 397, "minimum_lattice_thermal_conductivity_W_per_m_K": 1.1}, "ground_state": {"method": "r²SCAN", "program": "dft", "energy_above_hull_meV_per_atom": 0, "magnetic_order": "none"}, "run_times": {"this_property": ["r²SCAN relaxation in a fixed cell for the elastic constants (20 atoms, 54 k-points, 5 steps): 10 s on one H100 GPU.", "r²SCAN relaxation in a fixed cell for the elastic constants, 2 runs (20 atoms, 54 k-points, 5 steps): 26 to 38 s each on 16 vCPUs (AMD EPYC).", "r²SCAN relaxation in a fixed cell for the elastic constants, 2 runs (20 atoms, 54 k-points): 36 s (2 steps) and 2.8 min (5 steps) on 4 vCPUs (Intel Xeon 6975P-C).", "Together these used 31 vCPU-minutes and 10 s of an H100."]}}